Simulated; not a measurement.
{"formula": "CuMn3Fe8O16", "space_group": "R3m", "property": "orbital make-up of the electronic states", "method": {"name": "r²SCAN+U (U = 1.7 eV on Mn and 2.5 eV on Fe), with Löwdin's projections of the states", "program": "our DFT code", "known_error": "In our tests on eleven compounds of Cr to Ni, VASP's U, which acts on other orbitals than our DFT code's, gave the d states 1 to 9 points more of the valence edge, in one made the lowest empty state another band's, and moved the d states' centre up by up to 0.4 eV and the anion's p down by up to 0.6 in the five where those were compared, while another choice of orbitals often changes a share by 10 to 60% of itself."}, "notes": ["Our DFT code projects the states on free atoms' orbitals, made orthogonal by Löwdin's method, and our own script averages over energy, so counts and shares are approximate.", "A shell's centre is the mean energy of the middle 80% of its filled states, over all its element's atoms, and its marks are the means around their 10% and 90% points. Its count includes its share of the bonds, so a formally empty shell has one too.", "What a shell has below the lowest energy that is counted, as in the 2s bands of N, O and F, is left out, so its count can be short.", "Energies are from the Fermi level, and states are counted down to −12 eV. A shell may have gaps between its marks, so its centre is a mean and needn't be a level. Weight in a distant band can pull a mark far out, and the centre too.", "The U lowers the filled states of the shell that it acts on and raises the empty ones, so these figures depend on its size.", "Densities of states are of both spins, and are converged to about 5%, except beside narrow peaks and in dips. Those at the Fermi level are averaged over about 0.1 eV, so beside a steep edge they take in its tail.", "The rest of the states lies in shells that aren't named, such as most elements' outer s, or in no orbital, as between the atoms. Most metals' empty p shells aren't projected on, so their neighbours' counts and shares take in part of that weight.", "The remaining notes are on the crystal's structure and ground state.", "r²SCAN binds monovalent Cu in oxides too weakly against divalent Cu and the metal, by about 0.1 eV for each Cu atom in our test against measurement. So it makes Cu₂O unstable against CuO and Cu, though the real one is stable.", "r²SCAN+U can choose the wrong magnetic order, or give one to a crystal that really has none."], "caution": "The crystal's structure or ground state is in some doubt; see the notes after the results.", "structure": {"cell": {"a": 6.008, "c": 29.526}, "sites": [["Cu", "3a", 0, 0, 0.0005], ["Mn", "3a", 0, 0, 0.125], ["Mn", "3a", 0, 0, 0.4997], ["Mn", "3a", 0, 0, 0.6254], ["Fe", "3a", 0, 0, 0.3124], ["Fe", "3a", 0, 0, 0.8128], ["Fe", "9b", 0.1663, 0.8337, 0.8963], ["Fe", "9b", 0.1672, 0.8328, 0.3956], ["O", "3a", 0, 0, 0.1933], ["O", "3a", 0, 0, 0.4315], ["O", "3a", 0, 0, 0.6932], ["O", "3a", 0, 0, 0.9325], ["O", "9b", 0.1517, 0.8483, 0.2692], ["O", "9b", 0.1516, 0.8484, 0.7689], ["O", "9b", 0.1795, 0.8205, 0.0222], ["O", "9b", 0.1814, 0.8186, 0.5229]], "relaxed_in": "r²SCAN+U (U = 1.7 eV on Mn and 2.5 eV on Fe)", "starting_structure": "a calculated one from the Materials Project"}, "values": {"filled_shells": {"Cu 3d": {"electrons_per_atom": 9.3, "centre_eV": -2.08, "lower_mark_eV": -4.5, "upper_mark_eV": -0.5}, "Mn 3d": {"electrons_per_atom": 5.2, "centre_eV": -2.49, "lower_mark_eV": -5.2, "upper_mark_eV": -0.8}, "Fe 3d": {"electrons_per_atom": 5.7, "centre_eV": -6.44, "lower_mark_eV": -7.9, "upper_mark_eV": -2.5}, "O 2p": {"electrons_per_atom": 5.2, "centre_eV": -3.86, "lower_mark_eV": -6.6, "upper_mark_eV": -1.3}}, "states_at_the_fermi_level_per_eV_per_atom": 0.13, "mean_states_per_eV_per_atom_in_ranges_from_the_fermi_level": {"−1.5 to 0 eV": 0.5, "−0.3 to 0 eV": 0.13, "0 to 0.3 eV": 0.12, "0 to 1.5 eV": 0.089}, "shares_at_the_fermi_level_percent": {"Cu 3d": 56, "O 2p": 37, "Fe 3d": 3, "Mn 3d": 1, "the rest": 2}, "states_at_the_fermi_level_per_eV_per_atom_of_its_element": {"Cu 3d": 2.12, "Mn 3d": 0.01, "Fe 3d": 0.016, "O 2p": 0.087}}, "ground_state": {"method": "r²SCAN+U", "program": "our DFT code", "energy_above_hull_meV_per_atom": 31, "magnetic_order": "ferrimagnetic"}, "notes_on_the_results": {"notes": ["Within 1.5 eV of the Fermi level the density of states, per eV and atom and averaged over about 0.1 eV, is highest (0.96) at −0.95 eV. It stays above half of that from −2.18 to −0.68 eV, which reaches beyond those 1.5 eV. Unaveraged, it is under 0.002, as in a gap or a very light band, from about +0.17 to +0.97 eV.", "The remaining notes are on the crystal's structure and ground state.", "The electrons with a U may settle in several states, and this is the lowest that a search found in this cell.", "The ground state's Fermi level lies about 0.2 eV below a gap of about 0.8 eV, with 1 hole between them for every 28 atoms.", "The crystal comes out as a metal with its U, which suits insulators: a U favours moments, and an order of charges or orbitals that would open a gap can be missed."]}, "run_times": {"this_property": ["Our DFT code, r²SCAN+U single point with density of states (28 atoms, 7×7×7 k-mesh, 13×13×13 k-mesh for the density of states, spin-polarised): 12 min on 16 vCPUs (AMD EPYC)."]}}